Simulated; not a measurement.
{"formula": "Bi2MoO6", "space_group": "Pca2_1", "property": "band gap under pressure", "method": {"name": "r²SCAN, from cells of slightly less and more volume with the shape and atoms relaxed, at 0 K", "program": "dft", "known_error": "In our tests of r²SCAN on nine mostly stiff crystals without moments, the gap's dE/d ln V was on average 1.0 eV from the measured one and its dE/dP 7 meV per GPa, though a soft crystal's error per GPa can be many times that."}, "notes": ["The slopes leave out spin–orbit coupling, which can change them."], "caution": "Some of these results are doubtful; see the notes after them.", "structure": {"cell": {"a": 5.539, "b": 16.319, "c": 5.551}, "sites": [["Bi", "4a", 0.0257, 0.0772, 0.0123], ["Bi", "4a", 0.0234, 0.5771, 0.5], ["Mo", "4a", 0.0073, 0.7496, 0.9805], ["O", "4a", 0.0724, 0.6431, 0.8836], ["O", "4a", 0.0816, 0.1445, 0.4002], ["O", "4a", 0.1976, 0.272, 0.7143], ["O", "4a", 0.2229, 0.7714, 0.6376], ["O", "4a", 0.2355, -0.0004, 0.7256], ["O", "4a", 0.2356, 0.4996, 0.2111]], "relaxed_in": "r²SCAN", "starting_structure": "a measured one from the Crystallography Open Database"}, "values": {"gap_slope_with_pressure_meV_per_GPa": null, "gap_slope_with_log_volume_eV": null, "least_direct_gap_slope_with_log_volume_eV": 2.72, "hydrostatic_bulk_modulus_GPa": 45.8}, "ground_state": {"method": "r²SCAN", "program": "dft", "energy_above_hull_meV_per_atom": 0, "band_gap_eV": 2.39, "band_gap_with_spin_orbit_eV": 2.39, "magnetic_order": "none"}, "notes_on_the_results": {"notes": ["With 2% less and more volume (steps of 0.02 in ln V), and the shape and atoms relaxed, the pressure changes by +1.00 and −0.83 GPa, which is a bulk modulus of 45.8 GPa. Each 1% of volume changes a by 0.32%, b by 0.25% and c by 0.43%.", "The r²SCAN gap changes by −52 meV when squeezed and by +62 meV when stretched. Those make no single slope. The squeezed side alone gives a dE/d ln V of 2.59 eV and the stretched side 3.11, and neither counts as a result.", "The least direct gap changes by −52 meV when squeezed and by +57 meV when stretched, so its dE/d ln V is 2.72 eV and its dE/dP is −59.5 meV per GPa.", "The remaining notes are on the crystal's structure and ground state.", "Only estimates put some other structures of this formula higher, so one may still be lower. They rest partly on a stored DFT result in the DFT code's r²SCAN+rVV10, shifted by a fit to the scale of the DFT code's r²SCAN, and partly on a structure that a learned potential relaxed, and DFT didn't.", "Without spin–orbit coupling, a wide gap in r²SCAN of an oxide of Bi is typically within about 10% of the measured edge of absorption."]}, "run_times": {"this_property": ["r²SCAN relaxation in a fixed cell, 6 runs (36 atoms, 100 k-points): from 60 s (3 steps) to 4.4 min (8 steps) on 16 vCPUs (AMD EPYC), summing to 19 min.", "r²SCAN single point with band energies, 3 runs (36 atoms, 18 k-points, bands at 34 k-points): 29 to 44 s each on 16 vCPUs (AMD EPYC), summing to 1.7 min.", "Together these used 5.6 vCPU-hours."]}}